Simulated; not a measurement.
{"formula": "Sr3Mg2Cu2As4", "space_group": "P-3m1", "property": "point defect", "of": {"defect": "As vacancy", "site": ["As", "2d", "1/3", "2/3", 0.6113]}, "method": {"name": "DD-RSH-CAM supercell at one k-point, with the atoms held where r²SCAN left them after a search in PBEsol, and corrected for its size", "program": "VASP 6.6.1, with our DFT code for the band gap and the permittivities, and pydefect 0.10.1 for the correction", "known_error": "Seven anion vacancies' levels were 0.2 eV from measured ones on average."}, "caution": "Some of these results are doubtful; see the notes after them.", "structure": {"cell": {"a": 4.317, "c": 15.979}, "sites": [["Sr", "1a", 0, 0, 0], ["Sr", "2c", 0, 0, 0.265], ["Mg", "2d", "1/3", "2/3", 0.4405], ["Cu", "2d", "1/3", "2/3", 0.867], ["As", "2d", "1/3", "2/3", 0.1325], ["As", "2d", "1/3", "2/3", 0.6113]], "relaxed_in": "r²SCAN", "starting_structure": "a calculated one from the Alexandria database"}, "values": {"host_band_gap_eV": 1.13, "stable_charges": [1, 0], "transition_levels": [{"charges": "+1/0", "above_valence_band_eV": null, "below_conduction_band_eV": null}]}, "ground_state": {"method": "r²SCAN", "program": "our DFT code", "energy_above_hull_meV_per_atom": 7, "magnetic_order": "none"}, "notes_on_the_results": {"notes": ["Charges from +3 to −1 were calculated, in a supercell of 77 atoms whose images lie 11.4 Å apart. There, at one mean-value k-point, away from Γ, VASP relaxed ten defect structures with PBEsol, and then, with r²SCAN, the best at each charge that the defect held. A relaxation stops, often at its first step in the second functional, once it is predicted to gain under 4 meV more in the first or 8 meV in the second, and that gain is counted. One that runs out of steps may have up to 50 meV left. The size correction (after Kumagai and Oba) uses a static permittivity of 15.8 to 16.1 by axis. Of two sites it is on the one that is lowest at a charge of +3, by 1.01 eV in PBEsol. Its other charges were started only there, and on another site its levels may differ.", "VASP then ran DD-RSH-CAM on three of the defect's structures and on the perfect cell, with the atoms held. Those are the states that were stable in r²SCAN or might become so, and the hybrid hasn't tested any other charge. The valence-band top is the perfect cell's highest level, moved by r²SCAN's step from its k-point to the true top, and the gap of 1.1 eV is DD-RSH-CAM's by our DFT code. DD-RSH-CAM's share of exact exchange falls from 100% at short range to 10% at long range, which is the inverse of the crystal's electronic permittivity, and is half way between at 0.4 Å. In our tests DD-RSH-CAM gives Cu₂O its measured gap, but makes those of CuCl, CuBr and CuI 0.5 to 0.8 eV too wide.", "A carrier that is widely spread in r²SCAN isn't shown to be localised in the hybrid. In so small a cell its exchange with itself and the size correction then make its level too deep, so that isn't settled.", "As the Fermi level rises through the gap, the defect's charge goes from +1 to 0. (+1/0) isn't settled, and came out 0.93 eV above the valence-band top and 0.20 eV below the conduction-band bottom. No negative state was found to be stable in the gap (though the crossing (0/−1) lies only 0.18 eV inside the conduction band).", "Counting from the valence-band top, the study from r²SCAN's energies, in HSE06's gap of 1.0 eV, has (+1/0) at 0.86 eV. That puts (+1/0) 0.14 eV below HSE06's conduction-band bottom.", "At a charge of +1, its 4 nearest Mg (at first 2.63 to 2.73 Å away) move by up to 0.1 Å outwards and 0.1 Å inwards, and its 3 nearest Sr (at first 3.18 Å away) move about 0.1 Å outwards. At a charge of 0, with one unpaired electron and 53% of the atoms' spin on three Sr and one Cu, its 4 nearest Mg (at first 2.63 to 2.73 Å away) move by up to 0.1 Å outwards and 0.2 Å inwards, and its 3 nearest Sr (at first 3.18 Å away) move about 0.05 Å outwards.", "The remaining notes are on the crystal's structure and ground state.", "At its size, the gap in r²SCAN is typically 20 to 40% too narrow, by our tests, and can be under half the real one."]}, "run_times": {"this_property": ["Our DFT code, r²SCAN DFPT permittivity and Born charges with their ground state (11 atoms, 98 k-points, 242-point k-mesh for the density and further k-points of its own for the field's response): 90 s on 16 vCPUs (AMD EPYC).", "Our DFT code, RPA@r²SCAN dielectric matrix at one q-point with its ground state (11 atoms, 4 k-points, 1,076 empty bands, 150 eV screening cutoff): 23 s on 16 vCPUs (AMD EPYC).", "Our DFT code, DD-RSH-CAM single point (11 atoms, 98 k-points): 80 s on 16 vCPUs (AMD EPYC).", "Our DFT code, DD-RSH-CAM's screened stand-in single point with band energies, 2 runs (11 atoms, 98 k-points, bands at 1 k-point): 93 s to 1.9 min each on 16 vCPUs (AMD EPYC).", "Our DFT code, r²SCAN single point (11 atoms, 54 k-points): 9 s on 4 vCPUs (AMD EPYC).", "Our DFT code, HSE06 single point with band energies, 2 runs (11 atoms, 98 k-points, bands at 1 k-point): 71 to 73 s each on 16 vCPUs (AMD EPYC).", "Our DFT code, r²SCAN single point with band energies (11 atoms, 98 k-points, bands at 4 k-points): 9 s on 4 vCPUs (AMD EPYC).", "Our DFT code, r²SCAN DFPT Γ-point phonons, permittivity and Born charges with their ground state (11 atoms, 98 k-points, 242-point k-mesh for the density and further k-points of its own for the field's response): 2.4 min on 16 vCPUs (AMD EPYC).", "pydefect, finite-size charge corrections, 12 runs: 2 to 3 s each on 4 vCPUs (AMD EPYC), summing to 35 s.", "Its runs, timed or not, include those on the perfect crystal, and the semilocal search for the defect's structures."]}}